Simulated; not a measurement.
{"formula": "PrCo2Ge2", "space_group": "I4/mmm", "property": "shifts of the vibrations at Γ with pressure", "method": {"name": "harmonic modes at Γ, from force constants by displacements in r²SCAN, in cells with 2% less and more volume, with the shape and atoms relaxed, in the same magnetic order", "program": "Our DFT code, with our own scripts for the modes and their slopes", "known_error": "In our only test on a metal, Sb, the slope was nearly twice the measured one, while in 14 insulators without moments, half of 62 measured slopes, all under 10 cm⁻¹ per GPa, were met within 0.4."}, "notes": ["A Grüneisen parameter is −d ln ν/d ln V, and a slope is that times the frequency over the bulk modulus, both at zero pressure and 0 K.", "In our tests, two codes' Grüneisen parameters differed by up to 0.15 for lines above 170 cm⁻¹, and mostly by up to 0.4 for those from 90 to 150, and none under 90 was compared. For a line near 90 cm⁻¹ that pressure softens fast, they were −5.9 and −4.4.", "In our tests on 20 non-magnetic metals in r²SCAN, 1.5 times the k-points along each axis changed the highest line's Grüneisen parameter by 3% or less in 18, and by 10 and 14% in the other two.", "The magnetic order lowers the symmetry, and so splits some lines. Their means are given.", "The k-points can move a metal's low modes far: in our tests a denser mesh raised one by half in one metal, and made a large imaginary one real in another.", "Our tests of these vibrations against measurement had no crystal with a partly filled 4f shell in the core.", "The remaining notes are on the crystal's structure and ground state.", "Pr is calculated as trivalent, with its 4f electrons held in the core, so their moment and levels are left out. Its PAW file is pslibrary's, regenerated with an added f projector that was set by agreement with VASP.", "r²SCAN can give a metal moments that are too large, or that the real one lacks, and can choose the wrong order."], "caution": "Some of these results are doubtful; see the notes after them.", "values": {"highest_mode_slope_cm-1_per_GPa": 3.9, "highest_mode_gruneisen_parameter": 1.57, "least_gruneisen_parameter_of_modes_from_50_cm-1": 1.3, "modes": [{"frequency_cm-1": 124, "symmetry": "A2u", "allowed_in": "infrared", "gruneisen_parameter": 2.5, "slope_cm-1_per_GPa": 2.9, "kinetic_energy_and_motion": "Pr 65%, Ge 21%"}, {"frequency_cm-1": 133, "symmetry": "Eg", "allowed_in": "Raman", "gruneisen_parameter": 1.3, "slope_cm-1_per_GPa": 1.6, "kinetic_energy_and_motion": "Ge 57%, Co 43%"}, {"frequency_cm-1": 134, "symmetry": "Eu", "allowed_in": "infrared", "gruneisen_parameter": 2.2, "slope_cm-1_per_GPa": 2.6, "kinetic_energy_and_motion": "Pr 64%, Co 22%"}, {"frequency_cm-1": 195, "symmetry": "B1g", "allowed_in": "Raman", "gruneisen_parameter": 1.65, "slope_cm-1_per_GPa": 2.9, "kinetic_energy_and_motion": "Co 100%"}, {"frequency_cm-1": 203, "symmetry": "A1g", "allowed_in": "Raman", "gruneisen_parameter": 2.28, "slope_cm-1_per_GPa": 4.2, "kinetic_energy_and_motion": "Ge 100%"}, {"frequency_cm-1": 241, "symmetry": "A2u", "allowed_in": "infrared", "gruneisen_parameter": 1.43, "slope_cm-1_per_GPa": 3.1, "kinetic_energy_and_motion": "Co 57%, Ge 43%; stretches Co–Ge"}, {"frequency_cm-1": 265, "symmetry": "Eu", "allowed_in": "infrared", "gruneisen_parameter": 1.41, "slope_cm-1_per_GPa": 3.4, "kinetic_energy_and_motion": "Ge 51%, Co 49%; stretches Co–Ge"}, {"frequency_cm-1": 274, "symmetry": "Eg", "allowed_in": "Raman", "gruneisen_parameter": 1.57, "slope_cm-1_per_GPa": 3.9, "kinetic_energy_and_motion": "Co 57%, Ge 43%; stretches Co–Ge"}], "bulk_modulus_GPa": 110, "percent_change_of_axes_for_1_percent_of_volume": {"a": 0.32, "c": 0.37}}, "structure": {"cell": {"a": 4.106, "c": 10.023}, "sites": [["Pr", "2a", 0, 0, 0], ["Co", "4d", 0, 0.5, 0.25], ["Ge", "4e", 0, 0, 0.3644]], "relaxed_in": "r²SCAN", "starting_structure": "a calculated one from the Materials Project"}, "ground_state": {"method": "r²SCAN", "program": "our DFT code", "energy_above_hull_meV_per_atom": 0, "magnetic_order_without_4f_moments": "antiferromagnetic"}, "notes_on_the_results": {"notes": ["If it's really a metal, free electrons largely hide the infrared lines.", "A separate calculation of its harmonic spectrum, by frozen waves, found no imaginary mode at its own wavevectors.", "The remaining notes are on the crystal's structure and ground state.", "In its magnetic order, a distortion strains the crystal by up to 1.2%, which is averaged out in the structure that is given."]}, "run_times": {"this_property": ["Our DFT code, r²SCAN relaxation in a fixed cell, 6 runs (10 atoms, 560 k-points, spin-polarised): from 26 s (1 step) to 2.5 min (3 steps) on 16 vCPUs (AMD EPYC), summing to 5.3 min.", "Our DFT code, r²SCAN finite-difference Γ-point phonons with their ground state, 3 runs (10 atoms, 560 k-points, spin-polarised): 16 to 19 min each on 16 vCPUs (Intel Xeon), summing to 51 min.", "Together these used 15 vCPU-hours."]}}